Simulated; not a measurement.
{"formula": "CsHgSbCl6", "space_group": "P312", "property": "spin–orbit splittings at the band edges", "method": {"name": "r²SCAN with spin–orbit coupling", "program": "dft", "known_error": "In our tests on 11 semiconductors with no atom heavier than tellurium, r²SCAN's split-off energies were typically 5% under the measured ones (in Carrier and Wei, arXiv:cond-mat/0403409), while its gaps are usually too narrow, and its spin splittings have had only one test against measurement (Sakano et al., arXiv:1205.3005)."}, "notes": ["The bands, and so the gap, were made self-consistent with spin–orbit coupling, with no atom moved.", "Coordinates of k are in the reciprocal axes of the conventional cell.", "The remaining notes are on the crystal's structure and ground state.", "The gap of a halide in r²SCAN+rVV10 is typically 25 to 35% too narrow, by our tests."], "structure": {"cell": {"a": 6.931, "c": 7.56}, "sites": [["Cs", "1a", 0, 0, 0], ["Hg", "1d", "1/3", "2/3", 0.5], ["Sb", "1f", "2/3", "1/3", 0.5], ["Cl", "6l", 0.3765, 0.0013, 0.2951]], "relaxed_in": "r²SCAN+rVV10", "starting_structure": "a calculated one from the Alexandria database"}, "values": {"r²SCAN_gap_without_the_coupling_eV": 2.79, "r²SCAN_gap_with_the_coupling_eV": 2.78, "valence_top_at": "near k = (0.33, 0.33, 0.33)", "conduction_bottom_at": "Γ", "valence_spin_splitting_meV": 6, "conduction_spin_splitting_meV": 0, "conduction_spin_splitting_coefficient_α_eV_Å": "under 0.05"}, "ground_state": {"method": "r²SCAN+rVV10", "program": "dft", "energy_above_hull_meV_per_atom": 76, "magnetic_order": "none"}, "notes_on_the_results": {"notes": ["Without the coupling, neither edge is a threefold level that lies clear of the other bands, so no split-off energy is given.", "Spins at the valence edge: the band's two branches lie 6.4 meV apart. The edge is a valley away from the k-points at which time reversal makes them meet, so it has no linear coefficient.", "Spins at the conduction edge: the band's two branches lie within 1 meV of each other. Near Γ they have no splitting that is linear in k, or one with a coefficient under 0.05 eV Å. The fit gives about 0.005, which is too small to be resolved here."]}, "run_times": {"this_property": ["r²SCAN single point, 2 runs (9 atoms): 13 s (48 k-points) and 19 s (150 k-points) on 4 vCPUs (Intel Xeon).", "r²SCAN single point with band energies, 2 runs (9 atoms, 48 k-points): 22 s (bands at 22 k-points) and 28 s (bands at 34 k-points) on 4 vCPUs (Intel Xeon).", "r²SCAN+SOC single point with band energies (9 atoms, 48 k-points, with a search for the band edges over many further k-points): 54 s on 16 vCPUs (Intel Xeon).", "Together these used 20 vCPU-minutes."]}}